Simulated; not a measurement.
{"formula": "Zn4OS3", "space_group": "P-43m", "property": "Bader charges", "method": {"name": "r²SCAN, with Bader's analysis of the density", "program": "our DFT code", "known_error": "In our tests on over 100 crystals, our DFT code's and VASP's mean charges of an element differed by 0.01 e in the median, and by about 0.3 e at most, in perchlorates, where our DFT code's match a calculation with all the electrons."}, "notes": ["A Bader charge is not an oxidation state: in a salt it's usually smaller, and in an alloy it also counts how the atoms share the space.", "Our own script averages the atoms' charges, and gives any maximum of the density on a bond between two like atoms of a non-metal or metalloid to those atoms.", "The remaining notes are on the crystal's structure and ground state.", "The gap of an oxide of Zn, Cd, In or tetravalent Sn in r²SCAN is often half the real one."], "structure": {"cell": {"a": 5.178}, "sites": [["Zn", "4e", 0.2276, 0.2276, 0.2276], ["O", "1a", 0, 0, 0], ["S", "3c", 0, 0.5, 0.5]], "relaxed_in": "r²SCAN", "starting_structure": "a calculated one from the Open Quantum Materials Database"}, "values": {"mean_charges_e": {"Zn": 1.04, "O": -1.26, "S": -0.97}, "mean_basin_volumes_Å3": {"Zn": 12.4, "O": 14.6, "S": 24.9}}, "ground_state": {"method": "r²SCAN", "program": "our DFT code", "energy_above_hull_meV_per_atom": 79, "magnetic_order": "none"}, "run_times": {"this_property": ["Our DFT code, r²SCAN single point with Bader charges (8 atoms, 7×7×7 k-mesh): 9 s on 4 vCPUs (AMD EPYC)."]}}